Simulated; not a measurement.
{"formula": "La4RhO7", "space_group": "C2/m", "property": "lattice thermal conductivity", "of": {"temperature_K": 300}, "method": {"name": "the phonons' Boltzmann equation by relaxation times, with three-phonon and isotope scattering but none by electrons or spins, and wave-like tunnelling between branches, on forces from r²SCAN", "program": "The DFT code and phono3py 4.13, with our own scripts for the force constants", "known_error": "In our tests near 300 K, some in PBEsol, crystals that were too anharmonic for this method or had imaginary modes came out at 0.3 to 4 times the measured value."}, "notes": ["The crystal is taken as perfectly ordered, and any mixing of its elements on one kind of site, as in a solid solution, would usually lower the conductivity, and greatly if their masses differ widely.", "An element's sites are numbered in the order in which the structure lists them.", "The supercells' electrons are smeared by 0.2 eV, which weakens any anomaly that comes from the Fermi surface.", "Wavevectors q are in the reciprocal axes of the conventional cell.", "The remaining notes are on the crystal's structure and ground state.", "Without a U, r²SCAN can turn an insulating oxide or halide with moments into a metal.", "r²SCAN can give a metal moments that are too large, or that the real one lacks, and can choose the wrong order."], "caution": "Some of these results are doubtful; see the notes after them.", "structure": {"cell": {"a": 13.571, "b": 3.972, "c": 9.44, "beta": 133.15}, "sites": [["La", "4i", 0.2504, 0, 0.841], ["La", "4i", 0.4162, 0, 0.6142], ["Rh", "2a", 0, 0, 0], ["O", "2b", 0, 0.5, 0], ["O", "4i", 0.0896, 0, 0.8932], ["O", "4i", 0.2047, 0, 0.5564], ["O", "4i", 0.3717, 0, 0.3081]], "relaxed_in": "r²SCAN", "starting_structure": "a calculated one from the Alexandria database"}, "values": {"conductivity_W_per_m_K": null}, "ground_state": {"method": "r²SCAN", "program": "dft", "energy_above_hull_meV_per_atom": 31, "magnetic_order": "ferromagnetic", "kind_of_order_is_decided_in_this_method": false}, "notes_on_the_results": {"notes": ["The conductivity isn't settled, since the fitted force constants give imaginary phonons, among them one of 23i cm⁻¹ at q = (0, 1/2, 1/2) (in the Brillouin zone of C2/m), with 90% of its kinetic energy on O (60% on O1 and 22% on O2) and 10% on La, so the crystal may be unstable at 0 K in this method, though the error from the fit or the k-points can be as large in a soft mode.", "With the imaginary modes simply left out, phono3py gives 1.9 W/(m K) at 300 K, as a mean over directions, with principal values from 0.96 to 2.6. That is by relaxation times and tunnelling, and without four-phonon scattering. It may be far off, and counts as no value. In our test in DFT, five real crystals with modes of up to 110i cm⁻¹ came out at 0.3 to 1.9 times their measured conductivities.", "The forces are those of the ferromagnetic state that was calculated, at 0 K. Heat that the spins carry is left out, and so is their scattering of phonons. That scattering would lower the lattice's part, above all where the spins are disordered. In r²SCAN the crystal has no gap, or one of under 0.1 eV. Heat that electrons carry, which is most of a good metal's, is left out, and so is their scattering of phonons. In our test, InAs, InSb and black phosphorus, whose calculated gaps are under 0.1 eV, came within 13% of their measured conductivities. Cu, TiC and θ-TaN came within 15% of the lattice's part in published calculations that have that scattering, but W was 4 times as high. Al was about 2 to 3.5 times as high as published even without it. TiN, HfN, TaC and NbC, which were checked for their high values, were 4 to 9 times as high as published lattice parts.", "A separate calculation of its harmonic spectrum, by frozen waves, found no imaginary mode at its own wavevectors.", "The remaining notes are on the crystal's structure and ground state.", "The magnetic order is undecided, since the lowest states are too close to rank with confidence.", "The ground state leaves out spin–orbit coupling, which is strong on Rh, and can change or remove the moments, and with them the order and any gap."]}, "run_times": {"this_property": ["Drawing of randomly displaced supercells: 2 s on 4 vCPUs (AMD EPYC).", "r²SCAN single point, 122 runs (spin-polarised): from 22 s (36 atoms, 3×3×3 k-mesh) to 3.0 min (60 atoms, 48 k-points) on 16 vCPUs, summing to 2.0 h.", "phono3py, harmonic phonons, after a fit of force constants to given forces (12 atoms, 750 q-points): 65 s on 16 vCPUs (AMD EPYC).", "phono3py, phonon Boltzmann transport by relaxation times with three-phonon scattering, after a fit of force constants to given forces (12 atoms, 750 q-points): 4.0 min on 16 vCPUs (AMD EPYC).", "Together these used 33 vCPU-hours."]}}